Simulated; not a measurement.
{"formula": "CaIrTeO6", "space_group": "P-31c", "property": "relaxed structure and formation energy", "method": {"name": "r²SCAN", "program": "The DFT code, and the DFT code for spin–orbit coupling, in r²SCAN's locally collinear form", "known_error": "On oxides and halides in our tests, it missed measured formation enthalpies by 0.07 eV per atom and volumes by 1% on average. Its competing phases and elements may have used any of our builds. Put on one zero, their energies agreed within 0.13 meV per atom in nine of ten, but about one magnetic run in fifty ended in another state."}, "notes": ["A learned potential took the relaxation's first steps, and DFT finished it. No distortion of lower symmetry was looked for, except any that an order of spins or orbitals brings, so the crystal may be unstable against one.", "The values with spin–orbit coupling rest on a further run, with no atom moved and the spins started along c. All the others leave it out.", "The hull is built from a list of measured and predicted phases of these elements, in the same method. Most of those were relaxed by a learned potential and then loosely by DFT, which in a few left the potential's cell as it was.", "In our tests the cohesive energies of 22 transition metals missed by 0.4 eV per atom on average, and a compound carries its elements' errors in proportion.", "The formation energy is relative to fcc Ca, fcc Ir, trigonal Te and O₂ molecules.", "Our list of phases has no other structure of this formula, so none was compared.", "The magnetic orders were compared without spin–orbit coupling, which is strong on Ir, and can change which is lowest.", "r²SCAN can choose the wrong magnetic order, or give one to a crystal that really has none."], "caution": "Some of these results are doubtful; see the notes after them.", "structure": {"cell": {"a": 5.228, "c": 9.957}, "sites": [["Ca", "2b", 0, 0, 0], ["Ir", "2c", "1/3", "2/3", 0.25], ["Te", "2d", "2/3", "1/3", 0.25], ["O", "12i", 0.0069, 0.3674, 0.6434]], "relaxed_in": "r²SCAN", "before_relaxation": {"source": "a calculated one from the Alexandria database", "space_group": "P-31c", "cell": {"a": 5.299, "c": 10.049}, "sites": [["Ca", "2b", 0, 0, 0], ["Ir", "2c", "1/3", "2/3", 0.25], ["Te", "2d", "2/3", "1/3", 0.25], ["O", "12i", 0.0022, 0.3633, 0.6435]]}}, "values": {"formation_energy_eV_per_atom": -1.592, "energy_above_hull_meV_per_atom": 33, "cohesive_energy_eV_per_atom": 4.76, "band_gap_eV": 0.37, "gap_is_direct": false, "least_direct_gap_eV": 0.44, "density_g_per_cm3": 6.42, "volume_Å3_per_atom": 13.1, "magnetic_order": "antiferromagnetic", "kind_of_order_is_decided_in_this_method": false, "net_moment_μB_per_formula_unit": 0.0, "formation_energy_with_spin_orbit_eV_per_atom": -1.599, "band_gap_with_spin_orbit_eV": 0.38, "dimensions_of_bonding": 3, "is_polar": false, "nearest_neighbours_Å": {"Te–O": 1.95, "Ir–O": 2.0, "Ca–O": 2.38}, "neighbours": {"Ca": "6 O at 2.38 Å [CaO₆ octahedron]", "Ir": "6 O at 2.00 Å [IrO₆ octahedron, angles 79 to 94°]", "Te": "6 O at 1.95 Å [TeO₆ octahedron, angles 82 to 93°]", "O": "1 Te at 1.95 Å, 1 Ir at 2.00 Å (Te–O–Ir 99°) and 1 Ca at 2.38 Å"}, "shortest_distances_of_other_pairs_Å": {"Ca–Ir": 3.91}, "lowest_mixture_of_other_formulas": [{"formula": "CaTeO4", "space_group": "Pbcn", "share_of_atoms": 0.667, "formation_energy_eV_per_atom": -1.963, "structure_is_from": "the Materials Project"}, {"formula": "IrO2", "space_group": "P4_2/mnm", "share_of_atoms": 0.333, "formation_energy_eV_per_atom": -0.949, "structure_is_from": "the Materials Project"}], "energy_above_that_mixture_meV_per_atom": 33}, "notes_on_the_results": {"notes": ["Through its 6 O, Ca shares corners with 6 Ir and 6 Te. Through its 6 O, Ir shares edges with 3 Te, and corners with 6 Ca. Through its 6 O, Te shares edges with 3 Ir, and corners with 6 Ca.", "The magnetic order is undecided, since the lowest states are too close to rank with confidence.", "The gap depends on the order: in r²SCAN and on the same k-points, another state, with a net moment of 1.0 μB per formula unit, has a gap that is 0.12 eV narrower.", "A distortion to a lower symmetry strains the crystal by up to 1.3% and shifts atoms by up to 0.05 Å, which is averaged out in the structure that is given. Before that averaging, Ir has 6 O (2 at 1.95, 2 at 2.02 and 2 at 2.03 Å).", "The band gap is indirect, from M to A. The least direct gap lies at a point near k = (0.51, −0.26, 0.42). Here k is in the reciprocal axes of the conventional cell.", "Spin–orbit coupling changes the gap by at most a third, and on average narrows the direct gaps by under a third of the least one, so the bands are taken not to be inverted by it.", "Without a U, the gap in r²SCAN of a compound with moments on an open d shell can be several times too narrow.", "Spin–orbit coupling takes its largest spin moment from 0.46 to 0.30 μB.", "The two runs' gaps are 0.38 eV with the coupling and 0.39 eV without it. The gap with the coupling is given as it stands, so its difference from the ground state's own gap includes the change of PAW data. The spins' common axis was held where it started, and another may be lower in energy.", "With spin–orbit coupling, Ir's spin density can point many ways within each atom, and r²SCAN has no unique form for that. The run with it takes the locally collinear form, which follows the spin's direction at each point. The gap and Ir's spin can depend strongly on that choice, and on the code. The projected form, which is the DFT code's default and takes only the spin along one axis, tends to give narrower gaps, and the multicollinear form wider ones. None is known to be the most accurate. We haven't tested this form's energies or densities of states against another code."]}, "run_times": {"relaxation_and_ground_state": ["The learned potential PET-MAD, first guess at the structure, which DFT may not use (18 atoms): 12 s on 4 vCPUs (Intel Xeon).", "r²SCAN single point, 3 runs (18 atoms): from 11 s (48 k-points, spin-polarised) to 19 s (108 k-points, spin-polarised, light settings) on 4 vCPUs (AMD EPYC), summing to 45 s.", "r²SCAN single point, 19 runs (spin-polarised): from 9 s (18 atoms, 150 k-points, light settings) to 49 s (36 atoms, 96 k-points, light settings) on 16 vCPUs (AMD EPYC), summing to 6.5 min.", "r²SCAN relaxation, 6 runs (spin-polarised): from 19 s (18 atoms, 180 k-points, 2 steps) to 1.8 min (36 atoms, 90 k-points, 14 steps) on 16 vCPUs (AMD EPYC), summing to 6.7 min.", "r²SCAN single point with band energies, 2 runs (18 atoms, 180 k-points, spin-polarised): 28 s (bands at 21 k-points) and 64 s (bands at 146 k-points) on 16 vCPUs (AMD EPYC).", "r²SCAN single point with band energies (18 atoms, 60 k-points, bands at 10 k-points, spin-polarised): 88 s on 4 vCPUs (Intel Xeon).", "r²SCAN+SOC single point with band energies (18 atoms, 60 k-points, bands at 10 k-points, with a search for the band edges over many further k-points): 14 min on 4 vCPUs (Intel Xeon).", "Together these used 5.0 vCPU-hours."]}}